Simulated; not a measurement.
{"formula": "Zn3As2", "space_group": "P4_2/nmc", "property": "a structure, formation energy and energy above competing phases from up to four learned potentials", "method": {"name": "a look by learned potentials, starting from the crystal as relaxed in r²SCAN", "program": "UPET 0.3.1; MACE 0.3.16; ASE 3.30", "run_in": "the learned potential PET-MAD", "as_run": ["Learned potentials relaxed the crystal again, with its symmetry kept, so the structure and all values here come from their relaxations and not from DFT's. They give no moments and no gap. This is PET-MAD's structure."], "in_general": "Up to four learned potentials, and not DFT, relax the crystal, its elements and its likeliest competing phases: PET-MAD 1.6 and PET-OMATPES, which learned r²SCAN, and PET-OMat and MACE-MPA-0, which learned PBE. The first that suits it gives the values. None has dispersion or tells magnetic orders apart. For nine in ten dense, nonmagnetic crystals, volume was within 1% of r²SCAN's, and energy above competing phases within 25 meV per atom. ASE relaxes each structure, and our own scripts compare their energies. A gas is taken as a solid, with a fixed correction to r²SCAN's gas in the potentials that learned that functional."}, "notes": ["potential | learned from | space group | volume (Å³ per atom) | formation energy (eV per atom) | height above the lowest mixture (meV per atom) | height above the formula's lowest other listed structure (meV per atom)", "Fixed settings of the potentials' relaxations of a crystal and its competing phases, unless a run says otherwise: BFGS moves the atoms and the cell together, in steps of up to 0.15 Å, until the forces are under 0.003 eV/Å or ten energies in a row lie within 0.04 meV per atom. It stops after 300 steps, or fewer in a cell of over 20 atoms, and has then settled only if its energy moved by under 2 meV per atom in the last fifth of those steps."], "structure": {"origin_choice": 2, "cell": {"a": 8.316, "c": 11.736}, "sites": [["Zn", "8g", 0.25, 0.0302, 0.136], ["Zn", "8g", 0.25, 0.5029, 0.3951], ["Zn", "8g", 0.25, 0.5285, 0.8607], ["As", "4c", 0.75, 0.25, 0.0022], ["As", "4d", 0.25, 0.25, 0.4962], ["As", "8f", 0.002, 0.998, 0.25]], "relaxed_in": "r²SCAN", "starting_structure": "a calculated one from the Materials Project"}, "values": {"volume_in_a_learned_potential_at_its_own_relaxed_structure_in_Å³_per_atom": 20.3, "formation_energy_in_a_learned_potential_at_its_own_relaxed_structures_in_eV_per_atom": -0.23, "energy_above_competing_phases_in_a_learned_potential_at_its_own_relaxed_structures_in_meV_per_atom": -79}, "notes_on_the_results": {"notes": ["Learned potentials relaxed the crystal again, with its symmetry kept, so the structure and all values here come from their relaxations and not from DFT's. They give no moments and no gap. This is PET-MAD's structure.", "Relaxed Zn₃As₂: space group P4_2/nmc, 40 atoms in the primitive cell, 20.30 Å³ per atom, 5.66 g/cm³", "{\"group\": \"P4_2/nmc\", \"origin\": 2, \"cell\": {\"a\": 8.327, \"c\": 11.713}, \"sites\": [[\"Zn\", \"8g\", 0.25, 0.0321, 0.136], [\"Zn\", \"8g\", 0.25, 0.503, 0.3932], [\"Zn\", \"8g\", 0.25, 0.5293, 0.8613], [\"As\", \"4c\", 0.75, 0.25, 0.001], [\"As\", \"4d\", 0.25, 0.25, 0.4947], [\"As\", \"8f\", 0.0018, 0.9982, 0.25]]}", "Neighbours: Zn1 has 4 As (1 at 2.46, 2 at 2.48 and 1 at 2.84 Å) and 3 Zn (1 at 3.03 and 2 at 3.14 Å) [ZnAs₄ tetrahedron, uneven bonds, angles 102 to 117°]. Zn2 has 4 As (1 at 2.41, 1 at 2.42 and 2 at 2.66 Å) and 5 Zn (1 at 3.03, 2 at 3.14 and 2 at 3.16 Å) [ZnAs₄ tetrahedron, uneven bonds, angles 102 to 119°]. Zn3 has 4 As (1 at 2.44, 2 at 2.48 and 1 at 2.80 Å) and 2 Zn at 3.16 Å [ZnAs₄ tetrahedron, uneven bonds, angles 102 to 115°]. As1 has 6 Zn (2 at 2.41, 2 at 2.44 and 2 at 2.84 Å). As2 has 6 Zn (2 at 2.42, 2 at 2.46 and 2 at 2.80 Å). As3 has 6 Zn (4 at 2.48 and 2 at 2.66 Å).", "PET-MAD | r²SCAN | P4_2/nmc | 20.30 | −0.230 | −79 | 0", "PET-OMATPES | r²SCAN | P4_2/nmc | 20.36 | −0.234 | −75 | 1", "PET-OMat | PBE | P4_2/nmc | 21.14 | −0.139 | −39 | 0", "MACE-MPA-0 | PBE | P4_2/nmc | 21.35 | −0.146 | −51 | 0", "Each potential's energies are on its own scale. It relaxed the elements too, and the listed phases that were likeliest to compete: 3 compounds of other formulas and 2 other structures of this formula. In PET-MAD the energy above these competing phases is −79 meV per atom, which is the height above the mixture. The crystal lies within 5 meV per atom of the lowest other listed structure in that potential, which counts as a tie.", "In PET-MAD, PET-OMATPES and PET-OMat, the lowest mixture is 80% ZnAs (from the Materials Project, space group Pbca) and 20% elemental Zn (space group P6_3/mmc), by atoms. In MACE-MPA-0, it is 60% ZnAs₂ (from the Materials Project, space group P2_1/c) and 40% elemental Zn (space group P6_3/mmc), by atoms. In each potential, the formula's lowest other listed structure is Zn₃As₂ (from the Materials Project, space group I4_1/acd).", "Relaxing the crystal took 13 steps in PET-MAD, 13 steps in PET-OMATPES (from PET-MAD's result), 25 steps in PET-OMat and 17 steps in MACE-MPA-0."]}, "run_times": {"this_calculation": ["The learned potentials MACE-MPA-0, PET-MAD, PET-OMat and PET-OMATPES, relaxation in each, 10 runs: from 25 s (2 atoms) to 77 s (80 atoms) on 4 vCPUs (AMD EPYC), summing to 7.4 min."]}}